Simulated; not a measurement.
{"formula": "ZrSnO4", "space_group": "I-4m2", "property": "second-order optical susceptibility", "method": {"name": "r²SCAN perturbation theory to third order, for the electrons at low frequency with the ions held", "program": "The DFT code, with our own scripts for the figures over directions", "known_error": "In our tests on 17 crystals with gaps over 1.5 eV in r²SCAN, a main entry was typically 15% from the one measured with infrared light and at worst 3 times it, in NaNO₂, and small entries were far rougher."}, "notes": ["The response has local fields but no excitons, and keeps r²SCAN's own gap, which is about 3.9 eV on its k-mesh, though a mesh can miss the band edges.", "d is half of χ⁽²⁾, in Voigt's notation with x, y and z along a, b and c. Symmetry, and Kleinman's at low frequency, gives the entries that aren't listed, and all change sign in the inverted crystal.", "A powder's d is Kurtz and Perry's root mean square over orientations, which ignores phase matching. The largest d is a size, without its sign.", "The values leave out spin–orbit coupling.", "The remaining notes are on the crystal's structure and ground state.", "The gap in r²SCAN is typically 20 to 30% too narrow, by our tests."], "caution": "The crystal's structure or ground state is in some doubt; see the notes after the results.", "structure": {"cell": {"a": 3.969, "c": 10.718}, "sites": [["Zr", "2a", 0, 0, 0], ["Sn", "2c", 0, 0.5, 0.25], ["O", "4e", 0, 0, 0.2027], ["O", "4f", 0, 0.5, 0.0541]], "relaxed_in": "r²SCAN", "starting_structure": "a calculated one from the Alexandria database"}, "values": {"powder_d_pm_per_V": 1.23, "largest_d_with_pump_and_harmonic_polarised_alike_pm_per_V": 1.67, "light_polarised_for_that_d": "at θ = 55° from z and φ = 0° from x", "d_pm_per_V": {"d31": -1.45}, "refractive_indices_for_light_polarised": {"across c": 1.982, "along c": 1.992}, "miller_ratio_pm_per_V": 0.048}, "ground_state": {"method": "r²SCAN", "program": "dft", "energy_above_hull_meV_per_atom": 86, "magnetic_order": "none"}, "notes_on_the_results": {"notes": ["Miller's ratio is the powder's d over the cube of the mean linear susceptibility. The run bounds its own numerical error at 0.01 pm/V in an entry of d.", "The remaining notes are on the crystal's structure and ground state.", "Another structure of this formula, one from Alexandria in space group Cmmm, lies 44 meV per atom below the crystal."]}, "run_times": {"this_property": ["r²SCAN DFPT Raman tensors and χ⁽²⁾ with their ground state (6 atoms, 4×4×4 k-mesh, 6×6×6 k-mesh for the density and further k-points of its own for the field's response): 22 s on 16 vCPUs (Intel Xeon)."]}}